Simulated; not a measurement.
{"property": "capture of carriers at a defect's level", "host": "wurtzite AlN", "formula": "AlN", "space_group": "P6_3mc", "defect": "Li on a site of Al next to Li on a site of Al", "symbol": "Li_Al–Li_Al", "level": "(-1/-2)", "method": "Every value is calculated by DFT, and not measured, in our plane-wave PAW DFT code. Each is under its method's name: the screened hybrid HSE06; DD-r²SCAN, which is r²SCAN with a share of 1/ε∞ = 0.236 of unscreened exact exchange; the middle-range hybrid HISS; or plain r²SCAN, whose gap is too narrow. The cell has 160 sites, on r²SCAN's lattice, with one mean-value k-point and smooth cutoffs centred on 480 eV (HSE06 and HISS) and 510 eV (DD-r²SCAN and r²SCAN). Each charge's start came from a search of many sites, shapes and spins in r²SCAN and HSE06, on an earlier build. HSE06 relaxed those starts. To find two states that a downhill path joins, one charge's structure is then given the other charge and relaxed. Each method relaxed both states at those spins, and followed each along the line through the minima, with closed shells kept unpolarised. Lower electronic states were searched for at both minima's structures, and not at the other points. The points take a looser SCF tolerance than the default, which moved a test's energy by under 0.2 meV. Where the carrier leaves its orbital on the defect, the difference of the two curves is extended as a straight line. Levels have Kumagai and Oba's correction (Phys. Rev. B 89, 195205), and count from that method's own band edges. The ions beyond the cell are added, as a second vibration that a point charge displaces, to the relaxation energies, Huang–Rhys factors, light, barriers and cross-sections. Cross-sections follow Alkauskas, Yan and Van de Walle (Phys. Rev. B 90, 075202), on each method's anharmonic curves. All take HSE06's electron–phonon coupling with the bands within 26 meV of the edge, uncorrected for the cell's charge, and a point charge's Sommerfeld factor at HSE06's harmonic mean mass. That analysis is by our own code. There is no spin–orbit coupling, dispersion term, vibrational entropy or narrowing of the gap by vibrations.", "lab_check": {"result": "This kind missed most of the marks that were set before it was compared with measurements. Only its levels passed. The figures are HSE06's, mostly for Si, Ge and GaN, and no gate oxide or silicon nitride was checked.", "levels": "Passed in HSE06 and DD-r²SCAN, and missed in the other two. 55 of 57 were found, and missed by 0.13 eV on average (10% of the gap), and by up to 0.67. DD-r²SCAN's missed by 0.13, HISS's by 0.18 and r²SCAN's by 0.28. Differences within a host missed by 0.14 eV, which is 90% of their mean size, though those over 0.2 eV had the right sign in 93% of pairs. The only three in oxides (Ga₂O₃ and ZnO) were all about 0.4 eV too shallow (34 to 71% of their depth). HSE06's gaps of GaN and AlN are 8% too narrow, and the other hybrids' 5 to 16% too wide. Oxides' gaps may be further off.", "relaxation_energies": "Missed. 20 were too large by 0.17 eV on average (53% of the measured mean), as an offset and not a factor, and the other hybrids' were larger still. In GaN about 0.07 eV of that comes from how the measured ones are defined. Changes within a host were good to 28%, and those over 0.1 eV had the right sign in 96% of pairs. Ten phonon energies were 37% too low, largely as they leave out the ions beyond the cell.", "light": "Missed. All 16 energies were too low, by 0.45 eV on average (17%; DD-r²SCAN's missed by 12% and HISS's by 11%) and by up to 1.3 in ZnO, though changes over 0.2 eV within a host all had the right sign. Ten widths in GaN were within 11% on average, but their order was unreliable.", "cross_sections": "Missed badly. 30 of 44 got a value. The 16 that release under three times their relaxation energy were off by a median factor of 10, and by up to 10⁵. The other 14 were off by a median factor of about 6,000, and by up to 10¹⁰ or more, nearly all too low, as were all 7 at attractive centres.", "barriers": "Missed. The cross-sections' own had a value for only 11, which missed by 0.02 eV on average, or as much as their size. Of the 16 classical barriers on the curves, 8 were under 0.1 eV, and the rest were 0.12 to 2.3 eV. So a high barrier or a small cross-section here doesn't show that the real capture is slow."}, "known_error": "A random sample, of 69 levels of 25 defects, was repeated in HSE06 in a cell about twice as large, at one k-point. In gaps over 2 eV the levels moved by 0.3% of the gap on average, the relaxation energies by 1.5% of their mean and the barriers by 5% of theirs. In narrower gaps those were 1.3%, 7% and 27%, the last mostly in a few cases. Cross-sections typically moved under twofold, but at worst by over 10⁵ (in Ge). By the later, fuller set of those repeats, about one in nine distances between the minima, and one in seven Huang–Rhys factors, moved by 10% or more. Searching 26 crossings in all coordinates changed their barriers by about 20% of their mean, and lowered 5 by over 0.1 eV. In a small cell, VASP's HSE06 repeated 172 sums of the two relaxation energies to 0.3% of their mean in the wider gaps, and to 0.5% in the narrower. In one more it ended in another electronic state, and was 55% higher. A barrier that rests on an extended curve is rough. Searching 61 defects again, with three times the random moves, found a lower state at 7 of their 183 stable charges (4%).", "definitions": "Q is the mass-weighted distance along the straight line from the higher charge's minimum (x = 0) to the lower's (x = 1). A charge's relaxation energy is its energy at the other's structure above its own minimum. Its phonon energy is from the cell's curvature along Q about that minimum, and its Huang–Rhys factor counts the phonons in its relaxation. A barrier on the curves is the least classical energy at which the two states meet, with the carrier at its band's edge. Tunnelling or a crossing off the line can make a real activation energy far lower, and a repulsive centre's field adds to it. Marcus's is (released − λ)²/4λ, for the mean relaxation energy λ, where the two are within twofold. A capture is inverted if it releases more than the final charge's relaxation energy. Light's energies are vertical ones, between the level and that band's edge. They're given where they lie in the gap and both charges keep the carrier on the defect, and don't show that it glows. A width is at half height, for a Gaussian. It takes one vibration along the line for all those in the cell, and so is narrower than they would give wherever soft and stiff ones both take part. A cross-section is for direct capture by many phonons alone, into one final structure, and is the coefficient over √(3kT/m), with the density-of-states mass. It leaves out capture through excited or hydrogen-like states, other vibrations, Auger capture and light, so a real one can be far larger. The carrier is taken to be in its band, though many oxides trap holes by themselves. A host's atom between the sites, with an empty site beside it, has sometimes just swung aside by about 1 Å, with its bonds whole. A small v is a vacancy.", "notes_with_values_in_HSE06_unless_they_name_another_method": ["Some of these results are doubtful; see the notes after them."], "band_gap_eV": {"HSE06": 5.59, "DD-r²SCAN": 6.65, "HISS": 6.62, "r²SCAN": 4.91}, "level_above_valence_band_eV": {"HSE06": 4.03, "DD-r²SCAN": 4.5, "HISS": 4.59, "r²SCAN": 3.41}, "distance_between_the_minima_u½Å": {"HSE06": 2.2, "DD-r²SCAN": 2.2, "HISS": 2.17, "r²SCAN": 2.24}, "longest_move_of_an_atom_Å": {"HSE06": 0.26, "DD-r²SCAN": 0.26, "HISS": 0.26, "r²SCAN": 0.27}, "part_of_each_relaxation_energy_from_ions_beyond_the_cell_eV": 0.2, "states": [{"charge": -1, "net_spin_μB": 1, "structure_in_HSE06": "One Li lies 0.38 Å from a 4-fold site of Al, with 4 N at 1.88 to 2.04 Å. One Li lies on a 4-fold site of Al, with 3 N at 1.93 to 1.96 Å. Those two atoms are 3.17 Å apart. Of the host's other atoms, these have drawn together: N–N from 3.11 to 1.39 Å. Of the host's other atoms, these have drawn apart: Al–N from 1.89 to 3.09 Å.", "relaxation_energy_eV": {"HSE06": 1.22, "DD-r²SCAN": 1.29, "HISS": 1.32, "r²SCAN": 1.21}, "phonon_energy_meV": {"HSE06": 42, "DD-r²SCAN": 43, "HISS": 44, "r²SCAN": 41}, "Huang_Rhys_factor": {"HSE06": 26.0, "DD-r²SCAN": 27.0, "HISS": 27.0, "r²SCAN": 26.0}}, {"charge": -2, "net_spin_μB": 2, "structure_in_HSE06": "One N lies between the sites, with 1 N at 1.38 Å, 1 Li at 1.94 Å and 2 Al at 1.95 to 1.96 Å. One Li lies 0.39 Å from a 4-fold site of Al, with 4 N at 1.88 to 2.00 Å. One Li lies on a 4-fold site of Al, with 3 N at 1.94 to 1.98 Å. A 4-fold site of N is empty, 1.15 Å from the N, 2.22 Å from the Li and 4.92 Å from the Li.", "relaxation_energy_eV": {"HSE06": 1.2, "DD-r²SCAN": 1.27, "HISS": 1.31, "r²SCAN": 1.17}, "phonon_energy_meV": {"HSE06": 43, "DD-r²SCAN": 45, "HISS": 46, "r²SCAN": 42}, "Huang_Rhys_factor": {"HSE06": 25.0, "DD-r²SCAN": 26.0, "HISS": 26.0, "r²SCAN": 25.0}}], "electron_capture": {"reaction": "Li_Al–Li_Al(-1) + e⁻ → Li_Al–Li_Al(-2)", "centre": "repulsive", "energy_released_eV": {"HSE06": 1.57, "DD-r²SCAN": 2.14, "HISS": 2.02, "r²SCAN": 1.5}, "barrier_on_the_curves_eV": {"HSE06": 0.03, "r²SCAN": 0.03}, "Marcus's_barrier_eV": {"HSE06": 0.03, "DD-r²SCAN": 0.14, "HISS": 0.1, "r²SCAN": 0.02}, "emitted_light_eV": {"HSE06": 0.37, "DD-r²SCAN": 0.87, "HISS": 0.72, "r²SCAN": 0.33}, "its_width_at_0_K_eV": {"DD-r²SCAN": 0.59}, "absorbed_light_that_frees_the_carrier_eV": {"HSE06": 2.79, "DD-r²SCAN": 3.44, "HISS": 3.34, "r²SCAN": 2.71}, "doubts_on_the_cross_section": "With the coupling at Li_Al–Li_Al(-1) instead, HSE06 gives 2.6e-18 cm².", "direct_multiphonon_cross_section_at_300_K_cm²": {"HSE06": 1.8e-16, "DD-r²SCAN": 7.5e-18, "HISS": 2.7e-17, "r²SCAN": 2.1e-16}, "its_range_among_the_hybrids_in_decades": 1.4, "in_HSE06": {"coupling_eV_per_u½Å": 0.093, "coupling_taken_at": "Li_Al–Li_Al(-2)", "Sommerfeld_factor_at_300_K": 0.0077, "coefficient_at_300_K_cm³_per_s": 3.8e-09, "cross_section_cm²": {"150 K": 3.7e-17, "450 K": 3.7e-16}, "its_activation_energy_near_300_K_eV": 0.05}}, "hole_capture": {"reaction": "Li_Al–Li_Al(-2) + h⁺ → Li_Al–Li_Al(-1)", "centre": "attractive", "energy_released_eV": {"HSE06": 4.03, "DD-r²SCAN": 4.5, "HISS": 4.59, "r²SCAN": 3.41}, "barrier_rests_on_an_extended_curve_in": "HSE06, DD-r²SCAN, HISS and r²SCAN", "barrier_on_the_curves_eV": {"DD-r²SCAN": "over 2.5", "HISS": "over 2.5"}, "Marcus's_barrier_eV": {"HSE06": 1.63, "DD-r²SCAN": 2.02, "HISS": 2.05, "r²SCAN": 1.03}, "emitted_light_eV": {"HSE06": 2.8, "DD-r²SCAN": 3.21, "HISS": 3.27, "r²SCAN": 2.2}, "its_width_at_0_K_eV": {"HSE06": 0.59, "DD-r²SCAN": 0.62, "HISS": 0.63, "r²SCAN": 0.58}, "absorbed_light_that_frees_the_carrier_eV": {"HSE06": 5.23, "DD-r²SCAN": 5.78, "HISS": 5.9, "r²SCAN": 4.58}, "doubts_on_the_cross_section": "In HSE06 the capture releases over three times its relaxation energy, where one vibration gives far too little, and other routes usually take over. An attractive centre often captures much faster through its hydrogen-like states.", "direct_multiphonon_cross_section_at_300_K_cm²": {"HSE06": "under 1e-24", "DD-r²SCAN": "under 1e-24", "HISS": "under 1e-24", "r²SCAN": 4.1e-23}, "in_HSE06": {"coupling_eV_per_u½Å": 0.014, "coupling_taken_at": "Li_Al–Li_Al(-1)", "Sommerfeld_factor_at_300_K": 32.0}}, "agreement_between_methods": {"the_level_lies": {"in the gap's upper half": "HSE06, DD-r²SCAN, HISS and r²SCAN"}, "the_lower_barrier_on_the_curves_is": {"the electron's": "HSE06, DD-r²SCAN, HISS and r²SCAN"}, "the_electron's_capture_is": {"inverted": "HSE06, DD-r²SCAN, HISS and r²SCAN"}, "the_hole's_capture_is": {"inverted": "HSE06, DD-r²SCAN, HISS and r²SCAN"}, "range_of_λ_among_the_hybrids_as_percent_of_its_mean": 8}, "atoms_in_HSE06": {"orbital_that_takes_the_carrier": "By Löwdin's projections at x = 0.5 and one k-point, which can make like atoms differ, it has 41% on Al2 (mostly p), 9% on N7 (mostly s), 8% on Al4 (mostly p), 6% on Al3 (mostly p) and 6% on N10 (mostly p), and 8% on the half of the atoms that is furthest from the defect.", "bonds_and_near_distances_that_change_most_Å_from_-1_to_-2": ["N7–Li1 2.035 → 1.936", "N9–Al2 1.808 → 1.881", "Al2–N8 1.821 → 1.889", "N10–Al5 1.930 → 1.871", "N5–Li1 1.947 → 2.003", "Al1–N5 1.956 → 1.903"], "columns": "atom | place at x = 0, in Å from the defect's middle | move to x = 1, in Å | moments at x = 0 and 1, in μB | Bader charges likewise", "nearest_atoms": ["Li1 | -0.72 -1.42 0.05 | 0.02 0.03 0.00 | 0.03 0.04 | 0.86 0.86", "Li2 | 0.72 1.42 -0.05 | -0.06 -0.03 -0.03 | 0.01 0.01 | 0.87 0.87", "N1 | 0.68 -2.34 -0.81 | 0.00 -0.01 0.00 | 0.01 0.01 | -2.45 -2.45", "N2 | -1.01 -1.36 1.92 | 0.00 -0.01 0.01 | 0.01 0.01 | -2.45 -2.45", "N3 | 2.16 0.36 -0.77 | 0.00 0.00 -0.01 | 0.00 0.00 | -2.45 -2.45", "N4 | 0.52 3.21 -0.77 | -0.01 0.01 -0.01 | 0.00 0.00 | -2.45 -2.45", "N5 | -1.77 -0.17 -1.00 | 0.14 0.21 0.01 | 0.40 0.38 | -1.25 -1.32", "N6 | 0.51 1.33 1.90 | 0.00 0.00 -0.01 | 0.00 0.00 | -2.45 -2.45", "N7 | -2.46 -1.38 -1.00 | 0.14 0.22 0.02 | 0.35 0.47 | -1.30 -1.31", "Al1 | -1.06 0.34 -2.75 | 0.02 0.04 -0.02 | 0.02 0.02 | 2.47 2.47", "Al2 | -2.54 -4.32 -0.06 | -0.07 0.19 -0.08 | 0.02 0.34 | 2.42 1.89", "Al3 | -2.52 -2.15 -2.78 | 0.02 -0.01 0.13 | 0.02 0.11 | 2.47 2.44", "Al4 | -4.19 -1.19 -0.14 | 0.10 -0.06 -0.02 | 0.02 0.12 | 2.47 2.43", "N8 | -2.58 -4.03 1.73 | -0.01 -0.03 0.01 | 0.01 0.04 | -2.49 -2.50", "N9 | -0.99 -4.95 -0.76 | -0.03 0.01 0.01 | 0.00 0.03 | -2.49 -2.50", "N10 | -4.11 -4.92 -0.76 | -0.04 -0.07 0.00 | 0.00 0.06 | -2.49 -2.51", "Al5 | -4.14 -6.76 -0.18 | -0.01 -0.01 0.01 | 0.00 0.01 | 2.48 2.48"]}, "curves_in_HSE06": {"columns": "x | Q in u½Å | the cell's energy in eV above its own minimum, of Li_Al–Li_Al(-1) | of Li_Al–Li_Al(-2). Brackets mark a point that the curve leaves out, as one charge's electrons are changing their state there or before it, and a dash one that wasn't obtained.", "points": ["-1.65 | -3.62 | 2.590 | –", "-1.20 | -2.63 | 1.392 | –", "-0.77 | -1.70 | 0.594 | (2.486)", "-0.37 | -0.81 | 0.138 | 1.756", "0.00 | 0.00 | 0.000 | 1.004", "0.25 | 0.55 | 0.064 | 0.582", "0.50 | 1.10 | 0.255 | 0.264", "0.75 | 1.65 | 0.576 | 0.067", "1.00 | 2.20 | 1.023 | 0.000", "1.36 | 3.00 | 1.885 | 0.145", "1.73 | 3.82 | 2.990 | 0.603", "2.12 | 4.66 | (4.130) | 1.398", "2.52 | 5.56 | – | 2.589"]}, "host_crystal": {"primitive_cell_Å": ["3.1071 0.0000 0.0000", "-1.5536 2.6908 0.0000", "0.0000 0.0000 4.9789"], "supercell_matrix": [[-4, 0, 0], [1, -2, 2], [2, 5, 0]], "nearest_image_Å": 12.4, "means_over_directions_in_r²SCAN": {"optical_permittivity": 4.24, "static_permittivity": 8.23, "mean_longitudinal_optical_phonon_meV": 113}, "masses_of_one_band_and_valley_in_HSE06": {"electron": {"density_of_states": 0.3, "harmonic_mean": 0.3}, "hole": {"density_of_states": 1.6, "harmonic_mean": 0.64}}}, "notes_on_the_results": {"notes_with_values_in_HSE06_unless_they_name_another_method": ["In the search for starts Li_Al–Li_Al(-1) had another spin within 0.1 eV, so its spin is undecided.", "This Li_Al–Li_Al(-2) lies 2.32 eV above the lowest that was found at that charge, and so is metastable. The level between the two charges' lowest states is at 1.71 eV from the valence band's edge.", "At the other charge's structure Li_Al–Li_Al(-2) has a lower electronic state than the one whose values are given: by 1.53 eV in HSE06 (net spin 0 μB), 1.60 eV in HISS (net spin 0 μB) and 1.55 eV in r²SCAN (net spin 0 μB).", "In the search for starts this pair at -2 lay above its separated parts at every Fermi level, so there it isn't bound, and would last only while they can't move."]}, "run_times": ["HSE06 relaxation and search for lower electronic states in our DFT code, 4 runs (160 atoms): 18 to 41 s each on one H100.", "HSE06 in our DFT code: both charges' relaxations, the points of both curves, and the searches for lower electronic states (160 atoms): 148 s on one H100.", "HSE06 relaxation of the perfect supercell, and band edges in the primitive cell, in our DFT code (160 atoms): 16 s on one H200.", "HSE06 electron–phonon couplings with the band edges in our DFT code (160 atoms): 111 s on one H100.", "DD-r²SCAN in our DFT code: both charges' relaxations, the points of both curves, and the searches for lower electronic states (160 atoms): 209 s on one H100.", "DD-r²SCAN relaxation of the perfect supercell, and band edges in the primitive cell, in our DFT code (160 atoms): 17 s on one H200.", "HISS in our DFT code: both charges' relaxations, the points of both curves, and the searches for lower electronic states (160 atoms): 242 s on one H100.", "HISS relaxation of the perfect supercell, and band edges in the primitive cell, in our DFT code (160 atoms): 34 s on one H200.", "r²SCAN in our DFT code: both charges' relaxations, the points of both curves, and the searches for lower electronic states (160 atoms): 515 s on 32 vCPUs (Intel Xeon 6975P-C).", "r²SCAN relaxation of the perfect supercell, and band edges in the primitive cell, in our DFT code (160 atoms): 12 s on one H200."]}